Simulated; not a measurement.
{"formula": "ZrAl2B28", "space_group": "P1", "property": "spin–orbit splittings at the band edges", "method": {"name": "r²SCAN with spin–orbit coupling", "program": "dft", "known_error": "In our tests on 11 semiconductors with no atom heavier than tellurium, r²SCAN's split-off energies were typically 5% under the measured ones (in Carrier and Wei, arXiv:cond-mat/0403409), while its gaps are usually too narrow, and its spin splittings have had only one test against measurement (Sakano et al., arXiv:1205.3005)."}, "notes": ["The bands, and so the gap, were made self-consistent with spin–orbit coupling, with no atom moved.", "But for a few atoms, the crystal's cell is nearly 2 copies of a smaller one. The smaller cell's bands and phonon branches are folded into this one's zone, so a gap may be direct, or a state or mode lie at Γ, only by that folding.", "Coordinates of k are in the reciprocal axes of the conventional cell.", "The remaining notes are on the crystal's structure and ground state.", "In an intermetallic compound, boride, carbide or silicide of a transition metal, the gap in r²SCAN can be too wide as well as too narrow."], "caution": "The crystal's structure or ground state is in some doubt; see the notes after the results.", "structure": {"cell": {"a": 7.171, "b": 7.207, "c": 10.963, "alpha": 101.21, "beta": 103.1, "gamma": 111.62}, "sites": [["Zr", "1a", 0.0808, -0.0069, 0.0846], ["Zr", "1a", 0.1463, 0.8102, 0.3342], ["Al", "1a", 0.0896, 0.4244, 0.6654], ["Al", "1a", 0.3144, 0.3942, 0.9145], ["Al", "1a", 0.5858, 0.4024, 0.1809], ["Al", "1a", 0.5705, 0.0499, 0.53], ["B", "1a", 0.0376, 0.3658, 0.0088], ["B", "1a", 0.0417, 0.6223, 0.0331], ["B", "1a", 0.0412, 0.4832, 0.8796], ["B", "1a", 0.1068, 0.3174, 0.465], ["B", "1a", 0.1168, 0.1773, 0.3165], ["B", "1a", 0.1197, 0.44, 0.3414], ["B", "1a", 0.1903, 0.7659, 0.5927], ["B", "1a", 0.1913, 0.0069, 0.569], ["B", "1a", 0.1984, 0.7802, 0.7609], ["B", "1a", 0.2027, 0.1592, 0.7178], ["B", "1a", 0.206, 0.0261, 0.8385], ["B", "1a", 0.2732, 0.1816, 0.4752], ["B", "1a", 0.2742, 0.5988, 0.5081], ["B", "1a", 0.277, 0.3715, 0.0976], ["B", "1a", 0.2864, 0.6344, 0.8489], ["B", "1a", 0.289, 0.3653, 0.261], ["B", "1a", 0.3088, 0.7981, 0.1265], ["B", "1a", 0.3528, 0.0046, 0.7244], ["B", "1a", 0.3701, 0.4371, 0.589], ["B", "1a", 0.3743, 0.1757, 0.0003], ["B", "1a", 0.383, 0.2052, 0.3432], ["B", "1a", 0.3858, 0.6234, 0.3765], ["B", "1a", 0.386, 0.4357, 0.7493], ["B", "1a", 0.4542, 0.7773, 0.0071], ["B", "1a", 0.4554, 0.6442, 0.1292], ["B", "1a", 0.461, 0.0253, 0.0897], ["B", "1a", 0.4683, 0.0375, 0.259], ["B", "1a", 0.4692, 0.7966, 0.2839], ["B", "1a", 0.5421, 0.3744, 0.511], ["B", "1a", 0.5406, 0.6285, 0.5357], ["B", "1a", 0.5513, 0.4893, 0.3838], ["B", "1a", 0.6152, 0.1751, 0.8153], ["B", "1a", 0.6176, 0.3189, 0.9697], ["B", "1a", 0.6203, 0.4381, 0.8404], ["B", "1a", 0.6965, 0.0072, 0.0654], ["B", "1a", 0.6963, 0.7705, 0.0909], ["B", "1a", 0.7027, 0.7789, 0.2612], ["B", "1a", 0.7109, 0.1659, 0.2222], ["B", "1a", 0.7154, 0.0312, 0.3404], ["B", "1a", 0.7774, 0.1769, 0.9745], ["B", "1a", 0.7747, 0.3733, 0.5987], ["B", "1a", 0.7801, 0.6008, 0.0076], ["B", "1a", 0.7862, 0.3628, 0.7599], ["B", "1a", 0.7902, 0.6291, 0.3518], ["B", "1a", 0.7999, 0.8, 0.6281], ["B", "1a", 0.85, 0.0059, 0.224], ["B", "1a", 0.8727, 0.4403, 0.0919], ["B", "1a", 0.8721, 0.1762, 0.5005], ["B", "1a", 0.8787, 0.2025, 0.8418], ["B", "1a", 0.8841, 0.628, 0.8765], ["B", "1a", 0.8859, 0.4363, 0.2552], ["B", "1a", 0.9446, 0.644, 0.6309], ["B", "1a", 0.9472, 0.7788, 0.5126], ["B", "1a", 0.953, 0.0262, 0.5925], ["B", "1a", 0.9599, 0.0359, 0.759], ["B", "1a", 0.9616, 0.8015, 0.7865]], "relaxed_in": "r²SCAN", "starting_structure": "a guess, made by putting other elements into another crystal's structure, and relaxing or resizing it with learned potentials"}, "values": {"r²SCAN_gap_without_the_coupling_eV": 0.25, "r²SCAN_gap_with_the_coupling_eV": 0.25, "valence_top_at": "Γ", "conduction_bottom_at": "near k = (−0.47, 0.06, 0.01)", "valence_spin_splitting_meV": 0, "valence_spin_splitting_coefficient_α_eV_Å": "under 0.05", "conduction_spin_splitting_meV": 11}, "ground_state": {"method": "r²SCAN", "program": "dft", "energy_above_hull_meV_per_atom": 3, "magnetic_order": "none"}, "notes_on_the_results": {"notes": ["Without the coupling, neither edge is a threefold level that lies clear of the other bands, so no split-off energy is given.", "Spins at the valence edge: the band's two branches lie within 1 meV of each other. Near Γ they have no splitting that is linear in k, or one with a coefficient under 0.05 eV Å. The fit gives about 0.039, which is too small to be resolved here.", "Spins at the conduction edge: the band's two branches lie 11 meV apart. The edge lies 0.083 Å⁻¹ from the zone-boundary point k = (0.5, 0, 0), where time reversal makes them meet, and 8.6 meV lower than the band there. The mean of the two branches is lower at the edge too, and without the coupling the edge already lies 0.07 Å⁻¹ from that point. So it has been moved by something besides the splitting, and no linear coefficient describes it. Close to that point the band's branches part by 2αk, with α of 0.08 eV Å roughly along [1 1 0], under 0.05 roughly along [2 −3 −1], and next to nothing at right angles to both, which doesn't count as the edge's.", "The remaining notes are on the crystal's structure and ground state.", "The crystal's relaxation moved far from the starting structure."]}, "run_times": {"this_property": ["r²SCAN+SOC single point with band energies (62 atoms, 48 k-points, with a search for the band edges over many further k-points): 3.9 min on 16 vCPUs (AMD EPYC)."]}}